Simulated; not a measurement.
{"formula": "Mn5VO8", "space_group": "C2/m", "property": "effective masses", "method": {"name": "r²SCAN+U without spin–orbit coupling or phonons, as the bare bands' conductivity masses, averaged over each edge's carriers at 300 K", "program": "The DFT code and BoltzTraP2 26.3.1"}, "notes": ["A carrier's mass is the harmonic mean over directions.", "The distance to the next band is the least at one k-point, among the states within 0.1 eV of the edge.", "A density-of-states mass is that of one band with both spins which would hold as many carriers.", "The moments are held in their order, which a real crystal may have lost at 300 K. Another order, even of nearly the same energy, can halve or double a heavy mass.", "Values are capped at 50 mₑ. A heavier mass is only rough, and the interpolation's noise can make it far too light.", "These masses can depend strongly on the U, and with the same U two codes differed by a quarter in one of our tests. Real carriers in such a crystal may hop as small polarons, which are left out.", "Coordinates of k are in the reciprocal axes of the conventional cell.", "The remaining notes are on the crystal's structure and ground state.", "In our tests on oxides of divalent Mn or Ni, the gap in r²SCAN with a U was mostly too narrow, by up to 1.8 eV.", "r²SCAN+U can choose the wrong magnetic order, or give one to a crystal that really has none."], "caution": "Some of these results are doubtful; see the notes after them.", "values": {"electron_mass_mₑ": 7.1, "electron_masses_by_direction_mₑ": {"along b": 3.0, "at 2° from c": 12, "at 2° from the normal to the bc plane": "over 50"}, "electron_density_of_states_mass_mₑ": 4.8, "effective_density_of_conduction_states_at_300_K_per_cm3": 2.6e+20, "conduction_bottom_at": "zone-boundary point k = (1, 0, −0.5)", "distance_to_the_next_conduction_band_of_its_spin_eV": 0.5, "distance_to_the_conduction_bottom_of_the_other_spin_eV": 0.71, "hole_mass_mₑ": 3.8, "hole_masses_by_direction_mₑ": {"normal to the ab plane": 2.4, "along b": 3.5, "along a": 10}, "hole_density_of_states_mass_mₑ": 2.3, "effective_density_of_valence_states_at_300_K_per_cm3": 8.9e+19, "valence_top_at": "Γ", "distance_to_the_next_valence_band_of_its_spin_eV": 0.08, "distance_to_the_valence_top_of_the_other_spin_eV": 0.08}, "structure": {"cell": {"a": 19.6, "b": 6.223, "c": 5.392, "beta": 99.6}, "sites": [["Mn", "2a", 0, 0, 0], ["Mn", "2b", 0, 0.5, 0], ["Mn", "4h", 0, 0.2482, 0.5], ["Mn", "4i", 0.367, 0, 0.2396], ["Mn", "8j", 0.1322, 0.2453, 0.2567], ["V", "4i", 0.2137, 0, 0.8043], ["O", "4i", 0.0551, 0, 0.3227], ["O", "4i", 0.1843, 0, 0.086], ["O", "4i", 0.3055, 0, 0.865], ["O", "4i", 0.4294, 0, 0.6044], ["O", "8j", 0.0571, 0.2761, 0.8953], ["O", "8j", 0.1843, 0.2239, 0.6369]], "relaxed_in": "r²SCAN+U (U = 1.7 eV on Mn and 1 eV on V)", "starting_structure": "a calculated one from the Materials Project"}, "ground_state": {"method": "r²SCAN+U", "program": "dft", "energy_above_hull_meV_per_atom": 0, "magnetic_order": "ferrimagnetic"}, "notes_on_the_results": {"notes": ["Electrons, whose edge lies at the zone-boundary point k = (1, 0, −0.5): 2.99 mₑ along b, 12.5 at 2° from c and 130 at 2° from the normal to the bc plane, with a harmonic mean of 7.11. Their density-of-states mass, that of one band with both spins which would hold as many carriers as all their valleys do, is 4.78 mₑ. At the edge's own wavevector, the next band of its spin lies 0.59 eV higher. Among the states within 0.1 eV of the edge, that vertical distance falls to about 0.50 eV. The other spin's edge lies about 0.71 eV higher.", "The gap of these bands, 1.32 eV, is well under HSE06's, 2.48, but HSE06 can overstate the gaps of such compounds, so either may be the nearer.", "The remaining notes are on the crystal's structure and ground state.", "In rougher runs, whose k-points may differ, another magnetic order has nearly the lowest one's energy, and a gap in r²SCAN+U that is about 0.6 eV narrower."], "on_the_method": {"known_error": "We have no test on magnets or on bands as narrow as its electrons' and holes', whose masses depend strongly on the functional and the U, and whose real carriers often hop as small polarons."}}, "run_times": {"this_property": ["r²SCAN+U single point with band energies, 6 runs (28 atoms, 120 k-points, spin-polarised): from 36 s (bands at 58 k-points) to 92 s (bands at 277 k-points) on 16 vCPUs (AMD EPYC), summing to 6.9 min.", "BoltzTraP2, band interpolation and Boltzmann transport (28 atoms, 15 bands, 295 irreducible k-points): 6 s on 4 vCPUs (AMD EPYC).", "Together these used 1.8 vCPU-hours."]}}